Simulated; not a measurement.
{"formula": "Na2LiLaI6", "space_group": "R3", "property": "electric field gradients and quadrupole couplings", "method": {"name": "r²SCAN+rVV10", "program": "dft", "known_error": "In our tests on 74 crystals, 83 quadrupole couplings of various elements lay typically 10% from the measured ones, and within 25% four times in five, though small ones can be far off."}, "notes": ["The gradients are for atoms at rest. Vzz is the tensor's principal value of largest size. A coupling is the size of eQVzz/h, for the isotope's tabulated quadrupole moment Q (Stone, IAEA, INDC(NDS)-0833, 2021). A site's number counts its element's sites in the structure's order.", "Spin–orbit coupling is left out, which can move the gradients at and beside I. In our tests it moved some heavy elements' by next to nothing, and Bi's in Bi₂Se₃ by over half.", "The remaining notes are on the crystal's structure and ground state.", "The gap of a halide in r²SCAN+rVV10 is typically 25 to 35% too narrow, by our tests.", "With spin–orbit coupling a gap in r²SCAN+rVV10 is usually too narrow, so it needn't be nearer the real one than the gap without."], "caution": "Some of these results are doubtful; see the notes after them.", "structure": {"cell": {"a": 7.806, "c": 21.45}, "sites": [["Na", "3a", 0, 0, 0], ["Na", "3a", 0, 0, 0.4984], ["Li", "3a", 0, 0, 0.1907], ["La", "3a", 0, 0, 0.6862], ["I", "9b", 0.0199, 0.6838, 0.2616], ["I", "9b", 0.0308, 0.3521, 0.7664]], "relaxed_in": "r²SCAN+rVV10", "starting_structure": "a calculated one from the Alexandria database"}, "values": {"sites": {"Na1": {"Vzz_1e21_V_per_m2": 0.011, "asymmetry": 0.0, "isotope": "23Na", "quadrupole_coupling_size_MHz": 0.028, "highest_NQR_line_MHz": 0.014}, "Na2": {"Vzz_1e21_V_per_m2": 0.14, "asymmetry": 0.0, "isotope": "23Na", "quadrupole_coupling_size_MHz": 0.352, "highest_NQR_line_MHz": 0.176}, "Li": {"Vzz_1e21_V_per_m2": 0.0}, "La": {"Vzz_1e21_V_per_m2": -0.65, "asymmetry": 0.0, "isotope": "139La", "quadrupole_coupling_size_MHz": 3.23, "highest_NQR_line_MHz": 0.692}, "I1": {"Vzz_1e21_V_per_m2": -10.7, "asymmetry": 0.99, "isotope": "127I", "quadrupole_coupling_size_MHz": 178, "highest_NQR_line_MHz": 47.1}, "I2": {"Vzz_1e21_V_per_m2": 10.2, "asymmetry": 0.88, "Vzz_axis": "towards a neighbouring La", "isotope": "127I", "quadrupole_coupling_size_MHz": 169, "highest_NQR_line_MHz": 45.6}}}, "ground_state": {"method": "r²SCAN+rVV10", "program": "dft", "energy_above_hull_meV_per_atom": 46, "magnetic_order": "none"}, "notes_on_the_results": {"notes": ["By Löwdin's projections, I1's p orbital along the axis of Vzz holds 1.89 electrons, and the two across it 1.81 each on average; I2's p orbital along the axis of Vzz holds 1.76 electrons, and the two across it 1.87 each on average. These counts move charge from anions to cations, so they compare only between sites with like neighbours, and to about 0.03 electron. In our tests an imbalance of under 0.2 electron followed the gradient poorly.", "At Li, Vzz is under 0.005 in size, and is counted as zero.", "Where the asymmetry is near 1, Vzz's sign and axis say little."]}, "run_times": {"this_property": ["r²SCAN+rVV10 single point with electric field gradients (10 atoms, 100 k-points): 69 s on 4 vCPUs (Intel Xeon).", "r²SCAN+rVV10 single point (10 atoms, 100 k-points): 80 s on 4 vCPUs (Intel Xeon).", "Together these used 9.9 vCPU-minutes."]}}